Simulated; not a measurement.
{"fragment": "CH3CH2CH2CH", "formula": "C4H8", "face": "NbSi₂(10-12)", "about": "Part of a network of reactions for the thermal atomic layer deposition of NbSi2 on itself. The slab was cut from the crystal at rev-vdW-DF2's lattice (a = 4.810, c = 6.607 Å), and is 7.6 Å thick, with its lowest 52% of atoms held and Si outermost. In rev-vdW-DF2 it had the lowest surface energy, by only 1 to 3%, of 24 endings of 6 low-index faces that aren't polar, each in its smallest cell, at chemical potentials midway between those of the film's equilibria with its two neighbouring solids. In rev-vdW-DF2's tests of this slab with Cl, CO and an adatom, a finer k-mesh than the energies' moved an energy of adsorption by up to 0.006 eV (0.5%), a wider cell (where the site was the same) by 0.01 eV (1.0%), and more held layers by 0.03 eV (2.5%), where the percentages are of those energies' mean size.", "method": "Plane-wave PAW DFT. rev-vdW-DF2 made the structures and vibrations, from starts that learned potentials proposed, and r²SCAN+rVV10, optB88-vdW and RPBE are single points on those structures. optB88-vdW is close kin to rev-vdW-DF2, so their agreement shows little, and RPBE has no dispersion, so it binds large fragments too weakly. A star marks what is adsorbed. Each fragment is alone in its cell on a clean face, where a film that grows is crowded and rough. Energies are electronic, with no zero-point energy unless they say so. The slab is Nb27Si60, with its lowest 45 atoms held, in a cell of 1.53 nm² by 25 Å, with a dipole correction. Its k-mesh is 2×2 shifted for structures and 3×3 shifted for energies, which are extrapolated from a Gaussian smearing of 0.2 eV. Each energy had a search for lower electronic states. rev-vdW-DF2's also tested for a magnet, and the other methods have spin only where it found one. Free molecules and solids were relaxed in rev-vdW-DF2 too, in cells and meshes of their own, and each method has one cutoff for them and the slab. Atoms count as bonded within 1.22 times the sum of their covalent radii plus 0.1 Å, and hollows of different stacking aren't told apart. Wavenumbers are with the slab held still, so by the reduced mass the stretch of a bond to one of its atoms is too low, by up to about half where that atom is much the lighter.", "search": "The learned potential PET-MAD relaxed 112 starts, which were made by docking it at random sites. It then tried 64 changes to the lowest. Another learned potential relaxed 144 more starts. DFT relaxed 5 of the proposed structures.", "known_errors": ["Against 9 binding energies of H, O and small molecules on Ru, Rh and Ir, derived from measurements, the mean absolute error was 0.33 eV (29% of the mean size) in rev-vdW-DF2, 0.49 (43%) in r²SCAN+rVV10, 0.33 (29%) in optB88-vdW and 0.29 (25%) in RPBE. In rev-vdW-DF2, all of them were too strong. RPBE's error is mostly that of NH₃ and two alkanes, which it binds too weakly or not at all. In rev-vdW-DF2, 7 differences between them of over 0.2 eV (0.61 on average) were 25% off, and 100% had the right sign. So rev-vdW-DF2 missed our pass mark (0.2 eV and 25%, with differences under 50% off and 85% right in sign). Trends between faces are barely tested. No measured case had a halogen, a precursor or a large ligand, or was on Mo or a compound.", "A random 75 early fragments were searched again, about three times as hard and from another seed. In rev-vdW-DF2 that found a state over 0.1 eV lower (3% of a mean formation energy) in 6 of them, by at most 0.8 eV. The larger ones among them had had about 50 to 65 starts on PET-MAD, where later ones have 112."], "first_starts_that_became_something_else_on_PET-MAD": {"CH3CH2CHCH2*": 3, "cyclo[CH(CH3)CH2CH2]*": 1}, "formation_energy_eV": {"reaction": "4 CH4(g) → CH3CH2CH2CH* + 4 H2(g)", "rev-vdW-DF2": 2.19, "r²SCAN+rVV10": 2.46, "optB88-vdW": 2.16, "RPBE": 3.5, "range": "1.34 eV, 52% of their mean size (0.30 eV without RPBE)", "signs": "agree"}, "in_rev-vdW-DF2": {"bonded": "C to 1 Nb and 2 Si; H to 1 Nb", "bonds_to_the_slab_Å": {"C1–Si(s)": [1.92, 1.96], "C1–Nb(s)": [2.59], "H2–Nb(s)": [2.21]}, "own_bonds_Å": {"C1–C3": 1.56, "C3–C6": 1.53, "C6–C9": 1.53}, "bader_charge_e": -1.28, "bader_charges_e": {"C1": -1.34, "C3": 0.06, "C6": 0.06, "C9": 0.02}, "work_function_eV": {"clean": 4.98, "with_it": 4.64}, "d_band_centre_of_the_bonded_atoms_when_clean_eV": 0.59, "largest_move_of_a_slab_atom_Å": 0.49, "wavenumbers_cm-1": "31 63 103 128 199 236 325 405 453 578 748 829 852 863 930 1039 1050 1078 1199 1241 1300 1313 1328 1365 1420 1427 1444 1450 2552 2893 2903 2927 2949 2950 2988 3010", "poses_and_their_eV_above_it_on_the_structures_mesh": [["C to 1 Nb and 2 Si; H to 1 Nb", 0.0], ["C to 1 Nb and 2 Si; H to 1 Nb", 0.02], ["C to 2 Nb and 1 Si; H to 1 Nb", 0.15]], "structure_Å": "C1 0.00 0.00 0.53; H2 0.57 -0.98 0.45; C3 0.18 0.44 2.01; H4 1.26 0.53 2.23; H5 -0.25 1.45 2.12; C6 -0.47 -0.50 3.04; H7 -0.34 -0.04 4.03; H8 -1.56 -0.53 2.86; C9 0.10 -1.91 3.04; H10 -0.32 -2.51 3.86; H11 -0.13 -2.45 2.10; H12 1.19 -1.90 3.15; Nb(s) -0.13 -1.49 -1.58; Si(s) 0.79 1.26 -0.68; Si(s) -1.89 -0.19 0.05"}, "run_times": ["a search for a fragment's poses with the learned potential PET-MAD (99 atoms): 538 s on 16 vCPUs (AMD EPYC).", "relaxations with a learned potential, and not DFT (99 atoms): 21 s on one shared H100.", "rev-vdW-DF2 relaxation of a slab, 6 runs (87 to 99 atoms): 33 to 359 s each on 16 vCPUs (AMD EPYC, Intel Xeon).", "rev-vdW-DF2 single point on a slab, with a search for lower electronic states, 3 runs (87 to 99 atoms): 16 to 207 s each on 16 vCPUs (AMD EPYC).", "r²SCAN+rVV10 single point on a slab, with a search for lower electronic states, 2 runs (87 to 99 atoms): 89 to 141 s each on 16 vCPUs (AMD EPYC).", "optB88-vdW single point on a slab, with a search for lower electronic states, 2 runs (87 to 99 atoms): 48 to 57 s each on 16 vCPUs (AMD EPYC).", "RPBE single point on a slab, with a search for lower electronic states, 2 runs (87 to 99 atoms): 24 to 137 s each on 16 vCPUs (AMD EPYC, Intel Xeon).", "rev-vdW-DF2 force constants of an adsorbate by finite differences in the DFT code, 2 runs (99 atoms): 588 s each on 16 vCPUs (AMD EPYC)."]}